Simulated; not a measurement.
{"title": "Co-reactant's ligand exchange, on amorphous SiO₂ with 4.1 OH per nm²: first Si(NMe₂)₄ binds at O–H and loses NMe₂ as HNMe₂; and in this step H₂O replaces the grafted group's NMe₂ with OH, releasing HNMe₂", "sort": "co-reactant's ligand exchange", "process": "Steps of this sort occur in a co-reactant's half-cycle of atomic layer deposition. These molecules and this surface are one of many combinations that were calculated for comparison, and need not be a working process.", "equation": "O–Si(NMe₂)₃* + H₂O → O–Si(NMe₂)₂(OH)* + HNMe₂", "notation": "A star marks what is bound to the surface. The atoms before a grafted atom count the surface's hydrogens that its ligands have taken, and it may be bonded to more. NMe₂ is dimethylamido.", "surface": "amorphous SiO₂ with 4.1 OH per nm², carrying the product of O–H* + Si(NMe₂)₄ → O–Si(NMe₂)₃* + HNMe₂. Its Si atom is bonded to one O of the face's own", "molecules": ["Si(NMe₂)₄, tetrakis(dimethylamino)silane", "H₂O, water", "HNMe₂, dimethylamine"], "series": [{"series": "on several surfaces: first Si(NMe₂)₄ binds at X–H and loses NMe₂ as HNMe₂; and in this step H₂O replaces the grafted group's NMe₂ with OH, releasing HNMe₂", "what_changes": "the surface", "here": "amorphous SiO₂ with 4.1 OH per nm²"}, {"series": "on amorphous SiO₂ with 4.1 OH per nm²: first SiL₄ binds at O–H and loses L as HL; and in this step H₂O replaces the grafted group's L with OH, releasing HL", "what_changes": "the ligand L", "here": "NMe₂"}, {"series": "on amorphous SiO₂ with 4.1 OH per nm²: first a precursor of Si binds at O–H and loses NMe₂ as HNMe₂; and in this step H₂O replaces the grafted group's NMe₂ with OH, releasing HNMe₂", "what_changes": "the rest of the precursor", "here": "Si(NMe₂)₄"}], "method": {"slab": "The slab was cut from a glass that the learned potential PET-MAD-S 1.6 quenched from the melt, and that r²SCAN+rVV10 relaxed to zero stress. Its lower part is held, and the cut bonds there are capped with H or OH. That potential chose which silanols to condense, and annealed the top, and r²SCAN+rVV10 then chose among several forms. This is one patch of 1.5 nm² of one glass, whose sites differ from each other and from other patches'. It has strained small rings, and hollows about 5 Å deep. For this record DFT relaxed all but the 34 held atoms of the slab's 128 (Si₃₀C₆H₂₉N₃O₆₀), in a periodic cell of 12.05 by 12.04 Å at 91° (1.45 nm²) that is 27.5 Å high. Any DFT that went into making the slab beforehand, as for its lattice constants, was done in our DFT code, another plane-wave PAW code.", "dft": "Plane-wave PAW DFT in VASP 6.6.1, with a cutoff of 500 eV, the Γ point alone, Gaussian smearing of 0.01 eV and a dipole correction. Each gas is one molecule in a box, at the same cutoff. The PAW datasets are VASP's C_GW_new, H_GW, N_GW_new, O_GW_new and Si, whose projectors are applied in real space on slabs. Structures were converged on r²SCAN+rVV10's own forces, to 0.03 eV/Å unless a doubt says otherwise, by our optimiser, in which a learned potential only chooses the next point. Each energy is then a single point from a fresh start, with its total moment held at a whole number. Where a closed shell on a slab had orbitals that polarise easily, or a narrow gap, a start with opposed moments was tried too, and a triplet if that won, if the gap was narrow or, in r²SCAN+rVV10, if one atom had filled and empty levels close together. A molecule with a small gap was tried at other total moments. Other methods began from r²SCAN+rVV10's moments, and on a slab kept an open shell's total. The lowest state is given, and that search can miss a lower one. The values in HSE06-D3(BJ), rev-vdW-DF2 and RPBE are such single points on r²SCAN+rVV10's structures, and not those methods' own minima or saddles. RPBE has no dispersion term, so can put a state that dispersion binds, as it does a large adsorbed molecule, far too high. Short launches in RPBE start each run, seed its spins, and print the charges of r²SCAN+rVV10's orbitals, which they then hold still. Their energies and forces, of which VASP can warn, aren't used.", "search": "Paths were searched with the potential PET-MAD (PET-MAD-S 1.6, learned from r²SCAN without spin), with D3(BJ) added. From 6 choices of reacting atoms it relaxed 219 poses with the bonds half made, tried to climb from 33 of them to saddles, and drove the bonds from 20 other starts, and found 41 paths, repeats included. The choices were of these sorts: at the grafted Si, with the molecule's hydrogen going straight to the NMe₂; at the grafted Si, with the molecule's proton passed on by an OH bonded to one Si. A second learned potential made 161 further searches for saddles and relaxed 200 poses of the adsorbed gas. 7 of the lowest paths were then tried in DFT. The record gives one that runs downhill from the gas if there is one, and otherwise the lowest, preferring those without side reactions. Each saddle has a negative curvature in DFT, and was followed down on both sides. A lower path, or another reaction altogether, may exist. Any barrier between the gas and the path's start wasn't searched for in DFT.", "clusters": "A value “on a cluster” is the slab's in HSE06-D3(BJ), plus the named method's less HSE06-D3(BJ)'s on C2H17N3O3Si2, which is cut from each structure around the reacting atoms, with H on its 8 cut bonds. A gas is its own cluster. Those runs are PySCF's, all-electron and scalar-relativistic (X2C), with density fitting and no counterpoise correction. The functionals are in x2c-TZVPPall with added diffuse functions, and the VV10 and rVV10 terms are evaluated on densities that were converged without them. CCSD(T) is on restricted Hartree–Fock orbitals in x2c-TZVPPall, with a frozen core, and without the empty natural orbitals that MP2 and HSE06 hardly fill. MP2 adds those orbitals and the step to x2c-QZVPPall with diffuse functions, without extrapolating. Whatever the cluster leaves out, such as most of a molecule's binding by dispersion, stays the hybrid's. As a test of the cut, the change from r²SCAN+rVV10 to HSE06-D3(BJ) in the reaction energy differs by 0.01 eV between cluster and slab, or 4% of that value. In six other cases, ωB97M-V's values on a cluster lay a mean 0.07 eV (6%) from its values on the whole slab in our DFT code, mostly binding more, and 0.19 eV (25%) for one adsorption.", "zero_point_terms": "They are harmonic, from the vibrations of 19 atoms at and around the reacting bonds, with all the others held. Each is for r²SCAN+rVV10's own states, and needn't suit a method whose value is between others. DFT's are from central differences of 0.03 Å, which soften the turning of an X–H, so that a free H₂'s or HF's reads up to about 200i cm⁻¹. "}, "known_errors": ["This sort of step missed our check against measurements. Against 4 measured apparent activation energies, of silanes with silica's OH and of water with Al–CH₃, with zero-point terms added, r²SCAN+rVV10 was off by 0.27 eV on average (31% of their mean size), and too low in 2. On the same structures the error was 0.26 eV (30%) in HSE06-D3(BJ), 0.28 eV (33%) in rev-vdW-DF2, 0.48 eV (56%) in RPBE. Of 5 differences over 0.3 eV between those cases, r²SCAN+rVV10 had the right sign in 3, and was off by 0.45 eV (55%) on average. One reference was measured in supercritical CO₂, and one is our slope through two measured rates. No barrier of a metal precursor, or on a nitride, was checked. As a rough test of energies, one molecule's ligand exchanges in r²SCAN+rVV10 released this share of a whole cycle's measured heat, which includes the film's condensation: 72% for Al₂O₃. These checks, and any counts of repeated searches, are from calculations in our DFT code, another code. On our DFT code's structures for 81 cases, VASP's barriers and energies differed from that code's by a mean 0.016 eV in r²SCAN+rVV10 (1.4% of their mean size), by 0.009 eV or less in HSE06-D3(BJ) and RPBE (under 1%), and by 0.031 eV in rev-vdW-DF2 (3%). In the 38 quickest of 64 cases that were repeated whole, r²SCAN+rVV10's values differed by a median 0.013 eV (1%). But three of those searches ended with another path or site, and had values up to fourfold, or 1.5 eV, apart.", "In 97 random steps of this kind, searched with one potential, a second search with twice the tries found a path more than 0.1 eV lower, or one with no barrier, in 16, where barriers averaged 0.9 eV. Three slower ones hadn't ended, and neither search can find a mechanism that wasn't among its routes.", "In our DFT code, a finer k-mesh moved barriers and reaction energies by under 0.01 eV on average (under 1%), and by 0.17 eV at most.", "Energies are electronic ones, extrapolated to no smearing, with no zero-point, thermal or entropy terms and no spin–orbit coupling. They hold for this slab and coverage, and the slab's size wasn't varied for this case."], "doubts": ["Some of these results are doubtful; see the notes after them."], "reacting_bonds": {"site_and_mechanism": "at the grafted Si, with the molecule's proton passed on by an OH bonded to one Si", "bonds_to_form": ["Si101–O129", "H130–O99", "H100–N112"], "bonds_to_break": ["O129–H130", "O99–H100"], "bonds_free_to_break_or_stay": ["Si101–N112"]}, "outcome": "One saddle was found on the path.", "values": [{"quantity": "barrier, for a later part of the step", "definition": "The energy of the saddle less that of the adsorbed complex. The path itself starts 0.48 eV above the latter, and no barrier between those two was calculated.", "eV": {"r²SCAN+rVV10": 0.68, "CCSD(T) on a cluster": 0.79, "HSE06-D3(BJ)": 0.79, "rev-vdW-DF2": 0.7, "RPBE": 0.98, "ωB97M-V on a cluster": 0.76}, "agreement": "The slab's 3 methods with dispersion span 0.11 eV, or 16% of r²SCAN+rVV10's value.", "zero_point_term_to_add_eV": {"r²SCAN+rVV10": 0.06}}, {"quantity": "saddle's energy from the gas, for a later part of the step", "definition": "The energy of the saddle less that of the reactants apart. It's negative where the saddle lies below the gas's level.", "eV": {"r²SCAN+rVV10": 0.09, "CCSD(T) on a cluster": 0.28, "HSE06-D3(BJ)": 0.26, "rev-vdW-DF2": 0.16, "RPBE": 0.87, "ωB97M-V on a cluster": 0.26}, "agreement": "The slab's 3 methods with dispersion agree on the sign, and span 0.17 eV. RPBE, without dispersion, has the same sign as r²SCAN+rVV10.", "zero_point_term_to_add_eV": {"r²SCAN+rVV10": 0.15}}, {"quantity": "reverse barrier, for a part of the step", "definition": "The energy of the saddle less that of the path's end.", "eV": {"r²SCAN+rVV10": 0.07, "CCSD(T) on a cluster": 0.17, "HSE06-D3(BJ)": 0.1, "rev-vdW-DF2": 0.05, "RPBE": 0.13, "ωB97M-V on a cluster": 0.15}, "agreement": "The slab's 3 methods with dispersion span 0.05 eV.", "zero_point_term_to_add_eV": {"r²SCAN+rVV10": -0.08}}, {"quantity": "adsorption energy", "definition": "The energy of the adsorbed complex less that of the reactants apart. It's negative where the gas binds, before it reacts. Only places near the reacting sites were searched.", "eV": {"r²SCAN+rVV10": -0.58, "CCSD(T) on a cluster": -0.5, "HSE06-D3(BJ)": -0.53, "rev-vdW-DF2": -0.54, "RPBE": -0.11, "ωB97M-V on a cluster": -0.5}, "agreement": "The slab's 3 methods with dispersion agree on the sign, and span 0.05 eV, or 9% of r²SCAN+rVV10's value. RPBE, without dispersion, has the same sign as r²SCAN+rVV10.", "zero_point_term_to_add_eV": {"r²SCAN+rVV10": 0.08}}, {"quantity": "reaction energy", "definition": "The energy of the products apart less that of the reactants apart. It's negative where the step releases energy. The surface after was relaxed from this path's end, and may not be in its lowest form.", "eV": {"r²SCAN+rVV10": -0.34, "CCSD(T) on a cluster": -0.37, "HSE06-D3(BJ)": -0.36, "rev-vdW-DF2": -0.28, "RPBE": -0.83, "ωB97M-V on a cluster": -0.39}, "agreement": "The slab's 3 methods with dispersion agree on the sign, and span 0.08 eV, or 24% of r²SCAN+rVV10's value. RPBE, without dispersion, has the same sign as r²SCAN+rVV10.", "zero_point_term_to_add_eV": {"r²SCAN+rVV10": 0.11}}, {"quantity": "reaction energy to the lowest product found", "definition": "The same equation's energy, to the lowest product of a separate search over sites and conformers, which a learned potential proposed and DFT relaxed. No path to that product was calculated. This case's series take this value. Its route or site, before it relaxed: at the grafted Si, with the molecule's hydrogen going straight to the NMe₂. In it Si101 is bonded to O129, O92, N103 and N112; O129 is bonded to H131 and Si101.", "eV": {"r²SCAN+rVV10": -0.48, "HSE06-D3(BJ)": -0.41, "rev-vdW-DF2": -0.4, "RPBE": -0.82}, "agreement": "The slab's 3 methods with dispersion agree on the sign, and span 0.08 eV, or 17% of r²SCAN+rVV10's value. RPBE, without dispersion, has the same sign as r²SCAN+rVV10."}, {"quantity": "reaction energy before anything leaves", "definition": "The energy of the path's end less that of the reactants apart.", "eV": {"r²SCAN+rVV10": 0.02, "CCSD(T) on a cluster": 0.11, "HSE06-D3(BJ)": 0.17, "rev-vdW-DF2": 0.12, "RPBE": 0.74, "ωB97M-V on a cluster": 0.11}, "agreement": "The slab's 3 methods with dispersion agree on the sign, and span 0.15 eV.", "zero_point_term_to_add_eV": {"r²SCAN+rVV10": 0.22}}, {"quantity": "desorption energy of what leaves", "definition": "The energy of the products apart less that of the path's end. It includes the surface's relaxation afterwards, and no barrier to it was searched for.", "eV": {"r²SCAN+rVV10": -0.36, "CCSD(T) on a cluster": -0.49, "HSE06-D3(BJ)": -0.53, "rev-vdW-DF2": -0.4, "RPBE": -1.56, "ωB97M-V on a cluster": -0.49}, "agreement": "The slab's 3 methods with dispersion agree on the sign, and span 0.17 eV, or 47% of r²SCAN+rVV10's value. RPBE, without dispersion, has the same sign as r²SCAN+rVV10.", "zero_point_term_to_add_eV": {"r²SCAN+rVV10": -0.12}}], "notes": ["No rate is given, since the barrier or the vibrations that were calculated don't support one.", "HSE06-D3(BJ)'s exact exchange is on VASP's coarser grid (PRECFOCK = Fast). "], "states": {"about": "All of these are r²SCAN+rVV10's, unless a key names another method. An atom's number is its place in the cell, and a bonded neighbour is any atom within about 1.3 times the sum of the covalent radii, which at a saddle can be a mere contact. Energies count from the surface before the step, with any arriving gas far away. An imaginary wavenumber is from DFT's curvature along a direction that the optimiser's model gave, so its size is roughly a lower limit. Stiff vibrations are the harmonic ones above 1300 cm⁻¹, of the atoms around the reacting bonds alone. A slab's gap and edges are those of the whole thin slab at its k-points, surface states and underside included, so they aren't the material's own. Where a molecule has no bound empty level, its LUMO is a state of its box. The dipole is the whole cell's, and is positive where its positive end is on top. Bader's charges are from VASP's smooth valence density, in basins that critic2 found, and in tests lay up to 0.23 e from those of our DFT code (about 6% of Si's, and 10% of H's). ", "in_order": [{"state": "the surface before the step", "is": "a minimum", "lengths_Å": {"H100–N112": 1.54, "O99–H100": 1.05, "Si101–N112": 1.78}, "bonded_neighbours_Å": {"O99": "H100 1.05, Si79 1.60", "H100": "O99 1.05", "Si101": "O92 1.63, N121 1.69, N103 1.70, N112 1.78", "N112": "C111 1.48, C113 1.48, Si101 1.78"}, "bader_charges_e": {"O99": -1.51, "H100": 0.65, "Si101": 3.12, "N112": -1.48}, "gap_eV": {"r²SCAN+rVV10": 3.97, "HSE06-D3(BJ)": 4.87}, "band_edges_from_the_vacuum_eV": {"r²SCAN+rVV10": {"highest_filled": -5.37, "lowest_empty": -1.41}, "HSE06-D3(BJ)": {"highest_filled": -6.06, "lowest_empty": -1.19}}, "dipole_e_Å": -0.1}, {"state": "the arriving gas", "is": "a molecule of H₂O", "lengths_Å": {"O129–H130": 0.96}, "stiff_vibrations_per_cm": [1629, 3778, 3882], "bonded_neighbours_Å": {"O129": "H130 0.96, H131 0.96", "H130": "O129 0.96"}, "bader_charges_e": {"O129": -1.25, "H130": 0.62}, "homo_lumo_gap_eV": {"r²SCAN+rVV10": 7.19, "HSE06-D3(BJ)": 7.95}}, {"state": "the adsorbed complex", "is": "a minimum off the path, the lowest that was found with the gas whole, which may lie at another site", "energy_eV": -0.58, "lengths_Å": {"O129–H130": 0.97, "O129–H91": 1.67, "H130–O66": 1.95}, "bonded_neighbours_Å": {"O66": "Si57 1.64, Si71 1.65", "H91": "O90 0.99", "O129": "H131 0.97, H130 0.97", "H130": "O129 0.97"}, "bader_charges_e": {"O66": -1.62, "H91": 0.7, "O129": -1.29, "H130": 0.65, "sum over the atoms from the gas": 0.02}, "gap_eV": {"r²SCAN+rVV10": 3.96, "HSE06-D3(BJ)": 4.87}, "dipole_e_Å": -0.07}, {"state": "the path's start", "is": "a minimum", "energy_eV": -0.1, "lengths_Å": {"Si101–O129": 3.16, "H130–O99": 1.61, "H100–N112": 1.1, "O129–H130": 1.0, "O99–H100": 1.47, "Si101–N112": 1.84}}, {"state": "the saddle", "is": "a saddle", "energy_eV": 0.09, "lengths_Å": {"Si101–O129": 1.97, "H130–O99": 1.26, "H100–N112": 1.04, "O129–H130": 1.14, "O99–H100": 1.7, "Si101–N112": 1.93}, "angles_deg": {"H130–O129–Si101": 123, "N112–Si101–O129": 80, "O129–H130–O99": 165, "H100–O99–H130": 70, "O99–H100–N112": 168, "Si101–N112–H100": 110}, "bonded_neighbours_Å": {"O99": "Si79 1.58", "H100": "N112 1.04", "Si101": "O92 1.66, O129 1.97, N121 1.72, N103 1.77, N112 1.93", "N112": "H100 1.04, C113 1.48, C111 1.49, Si101 1.93", "O129": "H131 0.97, H130 1.14, Si101 1.97", "H130": "O129 1.14"}, "bader_charges_e": {"O99": -1.52, "H100": 0.54, "Si101": 3.13, "N112": -1.37, "O129": -1.43, "H130": 0.67}, "gap_eV": {"r²SCAN+rVV10": 3.41, "HSE06-D3(BJ)": 4.3}, "dipole_e_Å": -0.03}, {"state": "the path's end", "is": "a minimum", "energy_eV": 0.02, "lengths_Å": {"Si101–O129": 1.81, "H130–O99": 1.02, "H100–N112": 1.02, "O129–H130": 1.5, "O99–H100": 1.95, "Si101–N112": 2.01}, "bonded_neighbours_Å": {"O99": "H130 1.02, Si79 1.60", "H100": "N112 1.02", "Si101": "O92 1.68, O129 1.81, N121 1.73, N103 1.78, N112 2.01", "N112": "H100 1.02, C113 1.48, C111 1.48, Si101 2.01", "O129": "H131 0.97, Si101 1.81", "H130": "O99 1.02"}, "bader_charges_e": {"O99": -1.54, "H100": 0.5, "Si101": 3.14, "N112": -1.31, "O129": -1.46, "H130": 0.7}, "gap_eV": {"r²SCAN+rVV10": 3.02, "HSE06-D3(BJ)": 3.9}, "dipole_e_Å": -0.22}, {"state": "the surface after the step", "is": "a minimum", "lengths_Å": {"Si101–O129": 1.65, "H130–O99": 0.98, "O129–H130": 1.72}, "stiff_vibrations_per_cm": [3357, 3496], "bonded_neighbours_Å": {"O99": "H130 0.98, Si79 1.60", "Si101": "O92 1.65, O129 1.65, N103 1.69, N121 1.69", "O129": "H131 0.98, Si101 1.65", "H130": "O99 0.98"}, "bader_charges_e": {"O99": -1.51, "Si101": 3.16, "O129": -1.51, "H130": 0.7}, "gap_eV": {"r²SCAN+rVV10": 3.77, "HSE06-D3(BJ)": 4.68}, "band_edges_from_the_vacuum_eV": {"r²SCAN+rVV10": {"highest_filled": -5.39, "lowest_empty": -1.61}, "HSE06-D3(BJ)": {"highest_filled": -6.09, "lowest_empty": -1.4}}, "dipole_e_Å": -0.26}, {"state": "the leaving gas", "is": "a molecule of C₂H₇N", "lengths_Å": {"H100–N112": 1.01}, "bonded_neighbours_Å": {"H100": "N112 1.01", "N112": "H100 1.01, C111 1.45, C113 1.45"}, "bader_charges_e": {"H100": 0.39, "N112": -1.13}, "homo_lumo_gap_eV": {"r²SCAN+rVV10": 5.13, "HSE06-D3(BJ)": 5.59}}]}, "structures": {"about": "Positions in Å of the reacting groups and the atoms that hold them, with the vacuum along +z. The slab is periodic in its plane, so two bonded atoms may be printed a cell apart. The minima and saddles are r²SCAN+rVV10's.", "the path's start": "Si79 11.34 6.38 14.95; O92 11.22 0.85 15.80; O99 11.73 5.13 15.83; H100 12.29 3.85 16.24; Si101 11.82 1.54 17.13; N103 12.83 0.37 17.82; C111 13.62 2.57 15.33; N112 12.85 2.95 16.55; C113 13.77 3.43 17.61; H114 14.25 1.70 15.54; H115 14.24 3.42 15.03; H116 12.92 2.35 14.53; H117 13.21 3.66 18.51; H118 14.26 4.35 17.25; H119 14.52 2.67 17.82; N121 10.79 2.17 18.32; O129 9.87 3.36 15.44; H130 10.52 4.10 15.53; H131 9.29 3.44 16.21", "the saddle": "Si79 11.24 6.50 14.93; O92 11.21 0.78 15.80; O99 11.39 5.27 15.90; H100 12.44 4.01 16.35; Si101 11.59 1.78 17.07; N103 12.76 0.65 17.75; C111 13.62 2.67 15.37; N112 12.91 3.11 16.60; C113 13.88 3.44 17.67; H114 14.13 1.72 15.57; H115 14.35 3.43 15.08; H116 12.90 2.54 14.57; H117 13.33 3.70 18.58; H118 14.48 4.29 17.35; H119 14.51 2.58 17.86; N121 10.66 2.08 18.49; O129 10.46 3.08 16.12; H130 10.76 4.18 15.97; H131 9.52 3.00 16.35", "the path's end": "Si79 11.26 6.53 14.92; O92 11.21 0.71 15.80; O99 11.51 5.34 15.95; H100 12.61 3.90 16.67; Si101 11.51 1.69 17.13; N103 12.65 0.51 17.82; C111 13.54 2.65 15.39; N112 13.01 2.96 16.74; C113 14.11 3.01 17.72; H114 13.96 1.64 15.39; H115 14.33 3.37 15.13; H116 12.73 2.72 14.67; H117 13.71 3.20 18.72; H118 14.80 3.82 17.44; H119 14.64 2.06 17.72; N121 10.47 1.77 18.51; O129 10.61 3.04 16.33; H130 10.99 4.46 16.02; H131 9.65 2.92 16.43"}, "notes_on_the_results": {"doubts": ["The path's start lies 0.48 eV above the adsorbed complex. No path up to it was converged, so a higher saddle may lie there. Or a much easier way may start from that complex.", "At the path's start O99–H100 parted already. No saddle was located for that, and one may lie higher.", "The products apart lie below the path's end, so the surface or the molecule has rearranged, and the desorption energy is no plain binding energy.", "At the path's end what is to leave is still bonded to an overfull atom (Si101–N112). No sound way on from there was found, so a higher saddle may follow."]}, "run_times": ["search for the lowest product with the learned potential PET-MAD and D3(BJ), 2 runs (131 to 138 atoms): 1,002 to 1,136 s each on 16 vCPUs (AMD EPYC).", "first guesses at the step's saddles with the learned potential PET-MAD and D3(BJ), 2 runs (131 to 138 atoms): 804 to 882 s each on 16 vCPUs (AMD EPYC).", "relaxations with a learned potential, and not DFT, 3 runs (121 to 131 atoms): 40 to 70 s each on one shared H100.", "checks of the proposed structures with the learned potential PET-MAD and D3(BJ), 3 runs (131 to 138 atoms): 120 to 482 s each on 8 vCPUs (AMD EPYC).", "search for the step's paths with the learned potential PET-MAD and D3(BJ) (131 atoms): 6,844 s on 16 vCPUs (AMD EPYC).", "searches for saddles and their ends with a learned potential, and not DFT, 3 runs (131 atoms): 43 to 315 s each on one shared H100.", "single points of a molecule or a capped cluster in HSE06-D3(BJ), ωB97M-V, r²SCAN+rVV10, in a triple-zeta basis, in PySCF, 7 runs (3 to 27 atoms): 15 to 249 s each on 8 vCPUs (AMD EPYC, Intel Xeon).", "CCSD(T) of a molecule or a capped cluster in a triple-zeta basis, with MP2 in a quadruple-zeta one, in PySCF, 5 runs (17 to 27 atoms): 191 to 1,879 s each on 16 vCPUs (Intel Xeon).", "CCSD(T) of a molecule or a capped cluster in a triple-zeta basis, with MP2 in a quadruple-zeta one, in PySCF, 2 runs (3 to 10 atoms): 9 to 21 s each on 8 vCPUs (AMD EPYC, Intel Xeon)."]}